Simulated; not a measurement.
{"formula": "Zr2Se3S3", "space_group": "Pm", "property": "band gap under pressure", "method": {"name": "r²SCAN+rVV10, from cells of slightly less and more volume with the shape and atoms relaxed, at 0 K", "program": "dft", "known_error": "In our tests of r²SCAN on nine mostly stiff crystals without moments, the gap's dE/d ln V was on average 1.0 eV from the measured one and its dE/dP 7 meV per GPa, though a soft crystal's error per GPa can be many times that."}, "notes": ["Its molecules, chains or layers are only weakly bound to one another, so the modulus, and any slope per GPa, is rough."], "caution": "The crystal's structure or ground state is in some doubt; see the notes after the results.", "values": {"gap_slope_with_pressure_meV_per_GPa": -49.6, "gap_slope_with_log_volume_eV": 1.64, "least_direct_gap_slope_with_log_volume_eV": 1.1, "hydrostatic_bulk_modulus_GPa": 33.1}, "structure": {"cell": {"a": 5.344, "b": 3.707, "c": 9.338, "beta": 97.82}, "sites": [["Zr", "1a", 0, 0, 0], ["Zr", "1b", 0.4259, 0.5, 0.6782], ["Se", "1a", 0.1746, 0, 0.495], ["Se", "1a", 0.4753, 0, 0.8962], ["Se", "1b", 0.9498, 0.5, 0.7826], ["S", "1a", 0.5941, 0, 0.5193], ["S", "1b", 0.2358, 0.5, 0.1633], ["S", "1b", 0.8482, 0.5, 0.1671]], "relaxed_in": "r²SCAN+rVV10", "starting_structure": "a calculated one from the Materials Project"}, "ground_state": {"method": "r²SCAN+rVV10", "program": "dft", "energy_above_hull_meV_per_atom": 50, "band_gap_eV": 0.87, "magnetic_order": "none"}, "notes_on_the_results": {"notes": ["With 2% less and more volume (steps of 0.02 in ln V), and the shape and atoms relaxed, the pressure changes by +0.74 and −0.59 GPa, which is a bulk modulus of 33.1 GPa. Each 1% of volume changes a by 0.24%, b by 0.13% and c by 0.66%, and the angles too.", "The r²SCAN+rVV10 gap changes by −30 meV when squeezed and by +36 meV when stretched, so dE/d ln V is 1.64 eV and dE/dP is −49.6 meV per GPa.", "The least direct gap changes by −21 meV when squeezed and by +23 meV when stretched, so its dE/d ln V is 1.10 eV and its dE/dP is −33.3 meV per GPa.", "The remaining notes are on the crystal's structure and ground state.", "At its size, the gap in r²SCAN+rVV10 is typically 20 to 40% too narrow, by our tests, and can be under half the real one."]}, "run_times": {"this_property": ["r²SCAN+rVV10 relaxation in a fixed cell, 9 runs (8 atoms, 210 k-points): from 9 s (1 step) to 25 s (5 steps) on 16 vCPUs (AMD EPYC), summing to 2.6 min.", "r²SCAN+rVV10 single point with band energies, 3 runs (8 atoms, 126 k-points, bands at 73 k-points): 8 to 9 s each on 16 vCPUs (AMD EPYC), summing to 26 s.", "Together these used 49 vCPU-minutes."]}}